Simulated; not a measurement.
{"formula": "Tl2Pb2OsO6", "space_group": "C2/m", "property": "Mössbauer parameters", "of": {"nucleus": "189Os"}, "method": {"name": "r²SCAN", "program": "dft", "known_error": "These runs use the DFT code's usual PAW data, as the ground state did."}, "notes": ["The parameters are for atoms at rest. Velocities are for the γ ray of 36.2 keV. The coupling is eQVzz, for the ground level's tabulated quadrupole moment Q of +860 mb (Stone, IAEA, INDC(NDS)-0833, 2021).", "The hyperfine field rests on the calculated magnetic order, leaves out its orbital and dipolar parts, which can be as large, and isn't given as a value. It has hardly been tested at this nucleus, and may be several times off.", "The isomer shift is against a source of ¹⁸⁹Ir, from the density at the nucleus by a straight line that is fitted to the measured shifts of 5 sites. So few sites, none of them in an alloy, make the known error itself unsure, and three of them are complex ions, which we calculated in salts of our own choice. We haven't compared this nucleus's calculated couplings with measured ones.", "Spin–orbit coupling is left out, which can move the gradients at and beside Tl, Pb and Os. In our tests it moved some heavy elements' by next to nothing, and Bi's in Bi₂Se₃ by over half.", "The gradients are those of the magnetic state, whose order, uneven filling of the orbitals or slight distortion can give a site a gradient or an asymmetry that the structure's symmetry forbids.", "The gradient at Os depends on how its open d shell is filled, which spin–orbit coupling, left out here, can change. In our tests on four salts of Fe with nearly degenerate d orbitals, the splittings were mostly 1.6 to 3 times too large.", "The remaining notes are on the crystal's structure and ground state.", "Without a U, r²SCAN can turn an insulating oxide or halide with moments into a metal.", "The magnetic orders were compared without spin–orbit coupling, which is strong on Os, and can change which is lowest.", "r²SCAN can give a metal moments that are too large, or that the real one lacks, and can choose the wrong order."], "structure": {"cell": {"a": 6.409, "b": 10.081, "c": 6.385, "beta": 103.62}, "sites": [["Tl", "4g", 0, 0.1714, 0], ["Pb", "4h", 0, 0.3361, 0.5], ["Os", "2c", 0, 0, 0.5], ["O", "4i", 0.1694, 0, 0.2857], ["O", "8j", 0.1795, 0.1412, 0.6554]], "relaxed_in": "r²SCAN", "starting_structure": "a calculated one from the Alexandria database"}, "values": {"sites": {"Os": {"isomer_shift_mm_per_s": -0.64, "quadrupole_coupling_mm_per_s": 3.39, "Vzz_1e21_V_per_m2": 4.76, "asymmetry": 0.09, "Vzz_axis": "at 52° to its shortest bond (to O)", "contact_hyperfine_field_T": null}}}, "ground_state": {"method": "r²SCAN", "program": "dft", "energy_above_hull_meV_per_atom": 75, "magnetic_order": "ferromagnetic"}, "notes_on_the_results": {"notes": ["At Os the calculation gives a contact hyperfine field of −69.6 T, counted as positive along the crystal's net spin moment.", "By Löwdin's projections in the DFT code, Os's d orbitals hold 5.67 electrons, and dxy + dx²−y² − (dxz + dyz)/2 − dz² is −0.01, with z along the axis of Vzz. These counts move charge from anions to cations, so they compare only between sites with like neighbours, and to about 0.03 electron. A positive imbalance makes Vzz more positive, but uneven p orbitals, which aren't counted, often outweigh it."]}, "run_times": {"this_property": ["r²SCAN single point with electric field gradients (11 atoms, 1,000 k-points, spin-polarised): 74 s on 16 vCPUs (Intel Xeon).", "r²SCAN single point with electric field gradients on a coarser k-mesh as a check (11 atoms, 480 k-points, spin-polarised): 42 s on 16 vCPUs (Intel Xeon).", "r²SCAN single point (11 atoms, 512 k-points, spin-polarised): 2.1 min on 16 vCPUs (Intel Xeon).", "Together these used 65 vCPU-minutes."]}}